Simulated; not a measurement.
{"fragment": "H2O", "formula": "H2O", "face": "RhAl(110)", "about": "Part of a network of reactions for the thermal atomic layer deposition of RhAl on itself. The slab was cut from the crystal at rev-vdW-DF2's lattice (a = 2.990 Å), and is 6.4 Å thick, with its lowest 50% of atoms held and Al and Rh outermost. In rev-vdW-DF2 it had the lowest surface energy of 8 endings of 5 low-index faces that aren't polar, each in its smallest cell, at chemical potentials midway between those of the film's equilibria with its two neighbouring solids. In rev-vdW-DF2's tests of this slab with Cl, CO and an adatom, a finer k-mesh than the energies' moved an energy of adsorption by up to 0.04 eV (2.3%), a wider cell (where the site was the same) by 0.009 eV (0.5%), and more held layers by 0.06 eV (3.7%), where the percentages are of those energies' mean size.", "method": "Plane-wave PAW DFT. rev-vdW-DF2 made the structures and vibrations, from starts that learned potentials proposed, and r²SCAN+rVV10, optB88-vdW and RPBE are single points on those structures. optB88-vdW is close kin to rev-vdW-DF2, so their agreement shows little, and RPBE has no dispersion, so it binds large fragments too weakly. A star marks what is adsorbed. Each fragment is alone in its cell on a clean face, where a film that grows is crowded and rough. Energies are electronic, with no zero-point energy unless they say so. The slab is Al32Rh32, with its lowest 32 atoms held, in a cell of 1.01 nm² by 22.5 Å, with a dipole correction. Its k-mesh is 2×2 shifted for structures and 3×3 for energies, which are extrapolated from a Gaussian smearing of 0.2 eV. Each energy had a search for lower electronic states. rev-vdW-DF2's also tested for a magnet, and the other methods have spin only where it found one. Free molecules and solids were relaxed in rev-vdW-DF2 too, in cells and meshes of their own, and each method has one cutoff for them and the slab. Atoms count as bonded within 1.22 times the sum of their covalent radii plus 0.1 Å, and hollows of different stacking aren't told apart. Wavenumbers are with the slab held still, so by the reduced mass the stretch of a bond to one of its atoms is too low, by up to about half where that atom is much the lighter.", "search": "The learned potential PET-MAD relaxed 32 starts, which were made by docking it at random sites. It then tried 16 changes to the lowest. Another learned potential relaxed 96 more starts. DFT relaxed 5 of the proposed structures.", "known_errors": ["Against 9 binding energies of H, O and small molecules on Ru, Rh and Ir, derived from measurements, the mean absolute error was 0.33 eV (29% of the mean size) in rev-vdW-DF2, 0.49 (43%) in r²SCAN+rVV10, 0.33 (29%) in optB88-vdW and 0.29 (25%) in RPBE. In rev-vdW-DF2, all of them were too strong. RPBE's error is mostly that of NH₃ and two alkanes, which it binds too weakly or not at all. In rev-vdW-DF2, 7 differences between them of over 0.2 eV (0.61 on average) were 25% off, and 100% had the right sign. So rev-vdW-DF2 missed our pass mark (0.2 eV and 25%, with differences under 50% off and 85% right in sign). Trends between faces are barely tested. No measured case had a halogen, a precursor or a large ligand, or was on Mo or a compound.", "A random 75 early fragments were searched again, about three times as hard and from another seed. In rev-vdW-DF2 that found a state over 0.1 eV lower (3% of a mean formation energy) in 6 of them, by at most 0.8 eV. The larger ones among them had had about 50 to 65 starts on PET-MAD, where later ones have 112."], "adsorption_energy_eV": {"reaction": "H2O(g) → H2O*", "rev-vdW-DF2": -0.53, "r²SCAN+rVV10": -0.6, "optB88-vdW": -0.55, "RPBE": -0.17, "range": "0.43 eV, 93% of their mean size (0.07 eV without RPBE)", "signs": "agree"}, "desorption": {"about": "Whole, by detailed balance with an ideal gas, assuming that every collision sticks with no barrier, on 15 sites a nm². It may react sooner. The adsorbate's atoms vibrate harmonically on a rigid slab, with imaginary modes and those under 50 cm⁻¹ raised to that, which understates the entropy of what is loosely bound.", "°C": [200, 300, 400], "rev-vdW-DF2_zero_point_change_on_adsorbing_eV": 0.07, "free_energy_of_adsorption_at_10_Pa_eV": {"rev-vdW-DF2": [0.54, 0.75, 0.96], "r²SCAN+rVV10": [0.48, 0.69, 0.9], "optB88-vdW": [0.53, 0.74, 0.95]}, "log10_rate_constant_per_s": {"rev-vdW-DF2": [10.1, 10.9, 11.4], "r²SCAN+rVV10": [9.4, 10.3, 10.9], "optB88-vdW": [9.9, 10.7, 11.3], "range": [0.7, 0.6, 0.5]}, "unbound_at_this_structure_or_too_weakly_bound_for_a_rate_in": ["RPBE"]}, "in_rev-vdW-DF2": {"bonded": "O to 1 Al", "bonds_to_the_slab_Å": {"O1–Al(s)": [2.08]}, "own_bonds_Å": {"O1–H2": 0.98, "O1–H3": 0.98}, "bader_charge_e": -0.1, "bader_charges_e": {"O1": -1.24, "H2": 0.57, "H3": 0.57}, "work_function_eV": {"clean": 5.05, "with_it": 4.48}, "largest_move_of_a_slab_atom_Å": 0.17, "wavenumbers_cm-1": "70 97 156 234 483 559 1533 3480 3581", "poses_and_their_eV_above_it_on_the_structures_mesh": [["O to 1 Al", 0.0], ["O to 1 Al", 0.02], ["no bond to the slab", 0.2]], "structure_Å": "O1 0.00 0.00 2.25; H2 0.36 -0.88 2.51; H3 -0.95 0.02 2.51; Al(s) 0.06 0.10 0.17"}, "run_times": ["a search for a fragment's poses with the learned potential PET-MAD (67 atoms): 60 s on 16 vCPUs (AMD EPYC).", "relaxations with a learned potential, and not DFT (67 atoms): 12 s on one shared H100.", "rev-vdW-DF2 relaxation of a slab, 6 runs (64 to 67 atoms): 21 to 226 s each on 16 vCPUs (AMD EPYC, Intel Xeon).", "rev-vdW-DF2 single point on a slab, with a search for lower electronic states, 3 runs (64 to 67 atoms): 12 to 208 s each on 16 vCPUs (AMD EPYC, Intel Xeon).", "r²SCAN+rVV10 single point on a slab, with a search for lower electronic states, 2 runs (64 to 67 atoms): 55 to 189 s each on 16 vCPUs (AMD EPYC, Intel Xeon).", "optB88-vdW single point on a slab, with a search for lower electronic states, 2 runs (64 to 67 atoms): 19 to 27 s each on 16 vCPUs (AMD EPYC).", "RPBE single point on a slab, with a search for lower electronic states, 2 runs (64 to 67 atoms): 16 to 57 s each on 16 vCPUs (AMD EPYC, Intel Xeon).", "rev-vdW-DF2 force constants of an adsorbate by finite differences in the DFT code (67 atoms): 300 s on 16 vCPUs (Intel Xeon)."]}